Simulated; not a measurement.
{"formula": "Sc5Si2Se2", "space_group": "Cmce", "property": "magnetic ground state among collinear orders", "method": {"name": "r²SCAN", "program": "dft", "known_error": "On metals with no moment on V to Ni or in an f shell in our tests, it told rightly whether a magnet has a net moment or is an antiferromagnet in 4 of 7, gave moments to 7 of 18 that have no magnetic order, and made weak magnets' moments several times too large. Its competing phases and elements may have used one too. Put on one zero, their energies agreed within 0.13 meV per atom in nine of ten, but about one magnetic run in fifty ended in another state."}, "notes": ["The moments are spins alone, and a site's is that within a sphere whose radius is about 0.4 of its atom's shortest bond.", "A label such as Sc1 counts that element's sites, in the structure's order."], "caution": "Some of these results are doubtful; see the notes after them.", "structure": {"cell": {"a": 13.69, "b": 7.127, "c": 7.119}, "sites": [["Sc", "4a", 0, 0, 0], ["Sc", "16g", 0.1313, 0.1669, 0.3329], ["Si", "8f", 0, 0.127, 0.6258], ["Se", "8d", 0.2037, 0, 0]], "relaxed_in": "r²SCAN", "starting_structure": "a calculated one from the Alexandria database"}, "values": {"magnetic_order": "ferromagnetic", "kind_of_order_is_decided_in_this_method": true, "net_moment_μB_per_formula_unit": 2.21, "magnetisation_T": 0.15, "site_moments_μB": {"Sc1": 0.37, "Sc2": 0.23}, "spin_polarisation_at_fermi_level_percent": -14, "list_of_orders": [{"order": "parallel spins", "energy_meV_per_magnetic_atom": 0}, {"order": "spins opposed in none of the Sc1–Sc2 pairs at 3.21 Å and half of the Sc1–Sc1 pairs at 5.04 Å (0.2 μB on only 3/5 of the Sc)", "energy_meV_per_magnetic_atom": 8.9}, {"order": "another order (0.3 μB on only 1/5 of the Sc)", "energy_meV_per_magnetic_atom": 9.1}]}, "ground_state": {"method": "r²SCAN", "program": "dft", "energy_above_hull_meV_per_atom": 34}, "notes_on_the_results": {"notes": ["By their coarse meshes of k-points, the list's energies can be several meV off.", "The polarisation is averaged over about 0.1 eV, and is negative since it favours the minority spin.", "The pairs that Se bridges at over 140° are Sc–Se–Sc at 5.32 Å (143°) and 5.37 Å (144°). DFT often gives a metal weak moments that the real one lacks, so this one's may not be real.", "This is the lowest state found from 12 collinear starts. The list's distances and energies, per Sc, are from rougher runs with fewer k-points, on the structure relaxed from parallel spins. With the two compared states relaxed and with the full k-points, the best other state lies 7.0 meV per Sc higher. The list leaves out further states, from +10.3 up."]}}